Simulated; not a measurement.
{"formula": "Ir3Si5", "space_group": "P2_1/c", "property": "point defect", "of": {"defect": "In on Si's site", "site": ["Si", "4e", 0.4473, 0.2197, 0.3066]}, "method": {"name": "r²SCAN supercell at one k-point, searched from several starting structures in PBEsol, corrected for its size, and set against HSE06's band edges", "program": "VASP 6.6.1, with our DFT code for the band edges and the permittivity, and pydefect 0.10.1 for the correction", "known_error": "Twenty-four acceptors' levels were 0.26 eV from measured ones on average, and mostly too deep; formation energies were 0.5 eV off for Schottky and Frenkel pairs, nearly all in halides, and a like calculation of neutral oxygen vacancies was 0.8 eV off."}, "notes": ["This method can miss carriers that trap themselves on low-spin Co in its oxides, so it may miss one on Ir here, and a shallow level may in truth be deep.", "Only the nearest neighbours are listed, so longer bonds may be left out.", "The remaining notes are on the crystal's structure and ground state.", "In an intermetallic compound, boride, carbide or silicide of a transition metal, the gap in r²SCAN can be too wide as well as too narrow."], "values": {"host_band_gap_eV": 1.5, "stable_charges": [0, -1], "transition_levels": [{"charges": "0/-1", "above_valence_band_eV": 0.01, "below_conduction_band_eV": 1.49, "kind": "shallow acceptor"}], "formation_energy_with_fermi_level_at_valence_band_top_eV": {"0": 1.33, "-1": 1.35}, "formation_energy_with_fermi_level_in_mid_gap_eV": 0.6, "growth_for_these_energies": {"favours_the_defect": "most", "chemical_potentials_from_elements_at_0_K_eV": {"In": 0.0, "Si": -0.38}, "in_equilibrium_with": ["elemental In", "solid Ir₃Si₄ from the Materials Project"]}}, "structure": {"cell": {"a": 6.427, "b": 14.223, "c": 11.563, "beta": 116.51}, "sites": [["Ir", "4e", 0.0491, 0.2475, 0.2557], ["Ir", "4e", 0.0801, 0.5432, 0.2725], ["Ir", "4e", 0.2332, 0.6642, 0.9941], ["Ir", "4e", 0.236, 0.6662, 0.6329], ["Ir", "4e", 0.4283, 0.0983, 0.1111], ["Ir", "4e", 0.4324, 0.0933, 0.6033], ["Si", "4e", 0.0482, 0.1495, 0.0912], ["Si", "4e", 0.0732, 0.1573, 0.4316], ["Si", "4e", 0.1339, 0.1094, 0.6716], ["Si", "4e", 0.1387, 0.1133, 0.8912], ["Si", "4e", 0.2569, 0.5105, 0.924], ["Si", "4e", 0.2587, 0.5123, 0.7052], ["Si", "4e", 0.328, 0.5566, 0.165], ["Si", "4e", 0.3507, 0.5627, 0.5086], ["Si", "4e", 0.3827, 0.7482, 0.8562], ["Si", "4e", 0.4473, 0.2197, 0.3066]], "relaxed_in": "r²SCAN", "starting_structure": "a calculated one from the Materials Project"}, "ground_state": {"method": "r²SCAN", "program": "our DFT code", "energy_above_hull_meV_per_atom": 0, "magnetic_order": "none"}, "notes_on_the_results": {"notes": ["Charges from +1 to −1 were calculated, in a supercell of 128 atoms whose images lie 11.6 Å apart. There, at one mean-value k-point, away from Γ, VASP relaxed eight defect structures with PBEsol, and then, with r²SCAN, the best at each charge that the defect held. A relaxation stops, often at its first step in the second functional, once it is predicted to gain under 4 meV more in the first or 8 meV in the second, and that gain is counted. One that runs out of steps may have up to 50 meV left. The size correction (after Kumagai and Oba) uses a static permittivity of 29 to 33 by axis. Of three sites it is on the one that is lowest at a charge of −1, by 0.47 and 1.10 eV in PBEsol. Its other charges were started only there, and on another site its levels may differ. Of the ten sites that Si has, only three were calculated.", "Aligned by the mean electrostatic potential, HSE06's valence-band top lies 0.29 eV below r²SCAN's, and its conduction-band bottom 0.11 eV above r²SCAN's, whose gap is 1.10 eV with the supercell's settings. These values leave out spin–orbit coupling, which narrows the ground state's gap by 0.06 eV. Unless it is said below, a deep level stays put while those edges move, so its depth changes by that edge's shift.", "The level (0/−1) is shallow: no deeper state of its hole was found by a search that began in PBEsol, and a hydrogen-like model with a calculated band mass of 0.96 free-electron masses binds it by roughly 0.013 eV.", "At a charge of −1, it has 4 Ir at 2.50 to 3.04 Å and 4 Si at 2.80 to 3.04 Å, where Si had 4 Ir at 2.39 to 2.80 Å and 4 Si at 2.60 to 3.10 Å.", "With the Fermi level less than 0.15 eV below the conduction-band bottom its energy is below zero, so it would form until it had pushed the Fermi level back."]}, "run_times": {"this_property": ["Our DFT code, r²SCAN single point (64 atoms, 12 k-points): 14 s on 16 vCPUs (AMD EPYC).", "Our DFT code, HSE06 single point with band energies (64 atoms, 6 k-points, bands at 3 k-points): 5.0 min on 32 vCPUs (AMD EPYC).", "Our DFT code, r²SCAN single point with band energies (64 atoms, 24 k-points, bands at 4 k-points): 25 s on 16 vCPUs (AMD EPYC).", "Our DFT code, r²SCAN DFPT Γ-point phonons, permittivity and Born charges with their ground state (64 atoms, 36 k-points, further k-points of its own for the field's response): 37 min on 16 vCPUs (AMD EPYC).", "pydefect, finite-size charge corrections, 7 runs: 2 to 3 s each on 4 vCPUs (AMD EPYC), summing to 15 s.", "Its runs, timed or not, include those on the perfect crystal, and any on an element, but not those behind its hull of competing phases."]}}